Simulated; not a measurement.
{"formula": "Y2Pt8B", "space_group": "Amm2", "property": "Bader charges", "method": {"name": "r²SCAN, with Bader's analysis of the density", "program": "our DFT code", "known_error": "In our tests on over 100 crystals, our DFT code's and VASP's mean charges of an element differed by 0.01 e in the median, and by about 0.3 e at most, in perchlorates, where our DFT code's match a calculation with all the electrons."}, "notes": ["Sites are numbered by element in the order of the structure's list, and are given only where an element's atoms differ by 0.05 e or more.", "A Bader charge is not an oxidation state: in a salt it's usually smaller, and in an alloy it also counts how the atoms share the space.", "Our own script averages the atoms' charges, and gives any maximum of the density on a bond between two like atoms of a non-metal or metalloid to those atoms.", "Electrons between the atoms, as in an electride, count as an atom's unless the density has a maximum there.", "The values leave out spin–orbit coupling."], "structure": {"cell": {"a": 4.253, "b": 16.717, "c": 5.305}, "sites": [["Y", "4d", 0, 0.1189, 0], ["Pt", "2a", 0, 0, 0.4446], ["Pt", "2b", 0.5, 0, 0.8511], ["Pt", "4d", 0, 0.1976, 0.4974], ["Pt", "4e", 0.5, 0.1037, 0.4547], ["Pt", "4e", 0.5, 0.2434, 0.759], ["B", "2b", 0.5, 0, 0.2345]], "relaxed_in": "r²SCAN", "starting_structure": "a calculated one, made by putting other elements into a structure from the Materials Project or the Crystallography Open Database and relaxing it with the learned potential PET-OMat"}, "values": {"mean_charges_e": {"Y": 1.94, "Pt": -0.55, "B": 0.5}, "charges_of_unlike_sites_e": {"Pt1": -0.45, "Pt2": -1.08, "Pt3": -0.52, "Pt4": -0.5, "Pt5": -0.41}, "mean_basin_volumes_Å3": {"Y": 14.3, "Pt": 19.2, "B": 6.7}}, "ground_state": {"method": "r²SCAN", "program": "our DFT code", "energy_above_hull_meV_per_atom": 32, "magnetic_order": "none"}, "run_times": {"this_property": ["Our DFT code, r²SCAN single point with Bader charges (11 atoms, 480 k-points): 61 s on 4 vCPUs (AMD EPYC)."]}}